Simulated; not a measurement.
{"formula": "Cu2ZnSiS4", "space_group": "Pmn2_1", "property": "a calculation that gave no result", "of": "the paramagnet's gap, local moments and mass enhancement, from its d electrons' repulsion", "method": {"name": "DFT+DMFT, starting from the crystal as relaxed in r²SCAN", "program": "Quantum ESPRESSO 7.5", "settings": {"double_counting": "fixed", "kelvin": 600, "anion_u": true}, "in_general": "Dynamical mean-field theory solves open d shells' density–density repulsion by quantum Monte Carlo, without magnetic order, spin–orbit coupling or correlations between atoms. It starts from DFT, with a fixed U lowering anions' p levels. U is from linear response (±0.5 eV), and J 70% of the atom's. Gaps are mostly within 1 eV of measurement (Fe₂O₃'s is nearly doubled), γ within about threefold. Some Mott insulators stay metallic. Its bands are r²SCAN's, or PBEsol's if that loop fails, lets a d count run away or loses a high spin. In our tests its gaps on r²SCAN's and PBEsol's bands differed by up to about 0.8 eV, either way. On r²SCAN's its γ was lower in 9 of 10 metals, typically by 15%, and so further below measurement in 8. On r²SCAN's bands over a third of the high-spin oxides of Mn, Fe and Co didn't settle, and so got no values. On PBEsol's, the fluoride MnF₂'s gap is 2 to 4 eV too narrow. Quantum ESPRESSO gives the bands and U. TRIQS gives the orbitals and lattice sums, and w2dynamics the Monte Carlo, which TRIQS repeats. Our own scripts run the loop, fit the self-energy, and derive gaps, masses and γ."}, "notes": ["Its times may leave out other runs that it had begun."], "structure": {"cell": {"a": 7.311, "b": 6.41, "c": 6.116}, "sites": [["Cu", "4b", 0.248, 0.1717, 0], ["Zn", "2a", 0, 0.3483, 0.4908], ["Si", "2a", 0, 0.6702, 0.9897], ["S", "2a", 0, 0.3553, 0.8738], ["S", "2a", 0, 0.6804, 0.3405], ["S", "4b", 0.2371, 0.8341, 0.8712]], "relaxed_in": "r²SCAN", "starting_structure": "a measured one from the Crystallography Open Database"}, "notes_on_the_results": {"notes": ["In PBEsol without spin, the d shell of Cu has under 0.25 states in the nearest 1.5 eV of the filled bands or of the empty ones. That is this method's cut-off, so it finds no open shell to correlate."]}, "run_times": {"this_calculation": ["Quantum ESPRESSO, PBEsol ground state with its orbital projections (16 atoms): 29 s on 16 vCPUs (AMD EPYC)."]}}